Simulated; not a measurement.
{"title": "CF₄ breaking the Si–O back bond of (*O)₂SiF₂, on α-cristobalite SiO₂(101) with 4.9 single silanols per nm² (after 1 HF)", "sort": "cleavage of a back bond", "process": "chemical etching, by neutral molecules or atoms in a vacuum, with no ions, light or solvent", "equation": "(*O)₂SiF₂ + CF₄(g) → (*O)SiF₃ + *OCF₃", "notation": "A star marks an atom that is bound to the rest of the solid, a dot a dangling bond, and (g) one molecule or atom in the gas.", "surface": "α-cristobalite SiO₂(101) with 4.9 single silanols per nm². On the reacting Si atom, F took the place of OH. The surface had already been through (*O)₃SiF + HF(g) → (*O)₂SiF₂ + *OH. Each earlier step gave the lowest such product that a search found, whatever its barrier.", "molecules": ["CF₄, carbon tetrafluoride"], "series": [{"series": "A molecule breaks one of a surface atom's bonds (the proton's relay: none; the surface: α-cristobalite SiO₂(101) with 4.9 single silanols per nm²; the site: 1; the bond: to *O (a back bond); the atom's end groups: F₂; the atom's bonds to the solid: 2; the earlier steps: 1 × HF)", "what_changes": "the etchant", "here": "CF₄"}, {"series": "A molecule breaks one of a surface atom's bonds (the etchant: CF₄; the proton's relay: none; the atom's end groups: F₂; the atom's bonds to the solid: 2; the earlier steps: 1 × HF; the kind of bond: one to the solid)", "what_changes": "the surface and its site", "here": "α-cristobalite SiO₂(101) with 4.9 single silanols per nm²; site 1; (*O)₂SiF₂; bond to *O (a back bond)"}, {"series": "A molecule breaks one of a surface atom's bonds (the etchant: CF₄; the proton's relay: none; the surface: α-cristobalite SiO₂(101) with 4.9 single silanols per nm²; the site: 1; the atom's end groups at first: F; the kind of bond: one to the solid; the earlier steps' gas: HF)", "what_changes": "the number of earlier steps on that atom", "here": "1, (*O)₂SiF₂, bond to *O (a back bond)"}], "method": {"slab": "The slab was cut from the bulk crystal, with two sheets of tetrahedra. Its lowest layers are held at the bulk's places, and their cut bonds are capped with H. Its top was annealed with the learned potential PET-MAD-S 1.6, and r²SCAN+rVV10 then chose among several forms. For this record DFT relaxed all but the 40 held atoms of the slab's 113 (Si₃₂H₁₆O₆₃F₂), in a periodic cell of 12.86 by 12.86 Å at 99° (1.63 nm²) that is 25 Å high. The cell's sides and the held atoms' places were set beforehand, with our DFT code, another plane-wave PAW code.", "dft": "Plane-wave PAW DFT in VASP 6.6.1, with a cutoff of 500 eV, the Γ point alone, Gaussian smearing of 0.01 eV and a dipole correction. Each gas is one molecule in a box, at the same cutoff. The PAW datasets are VASP's C_GW_new, F_GW_new, H_GW, O_GW_new and Si, whose projectors are applied in real space on slabs. Structures were converged on r²SCAN+rVV10's own forces, to 0.03 eV/Å unless a doubt says otherwise, by our optimiser, in which a learned potential only chooses the next point. Each energy is then a single point from a fresh start, with its total moment held at a whole number. Where a closed shell on a slab had orbitals that polarise easily, or a narrow gap, a start with opposed moments was tried too, and a triplet if that won, if the gap was narrow or, in r²SCAN+rVV10, if one atom had filled and empty levels close together. A molecule with a small gap was tried at other total moments. Other methods began from r²SCAN+rVV10's moments, and on a slab kept an open shell's total. The lowest state is given, and that search can miss a lower one. The values in HSE06-D3(BJ), rev-vdW-DF2 and RPBE are such single points on r²SCAN+rVV10's structures, and not those methods' own minima or saddles. RPBE has no dispersion term, so can put a state that dispersion binds, as it does a large adsorbed molecule, far too high. Short launches in RPBE start each run, seed its spins, and print the charges of r²SCAN+rVV10's orbitals, which they then hold still. Their energies and forces, of which VASP can warn, aren't used. HSE06's exact exchange is on VASP's coarser grid (PRECFOCK = Fast), which by an estimate puts about 1% of such cases off by 0.02 to 0.05 eV, or over 10% of a small value.", "search": "Paths were searched with the potential PET-MAD (PET-MAD-S 1.6, learned from r²SCAN without spin), with D3(BJ) added. From 2 choices of reacting atoms it relaxed 189 poses with the bonds half made, tried to climb from 18 of them to saddles, and drove the bonds from 16 other starts, and found 13 paths, repeats included. 2 of the lowest paths were then tried in DFT. The record gives one that runs downhill from the gas if there is one, and otherwise the lowest, preferring those without side reactions. Each saddle has a negative curvature in DFT, and was followed down on both sides. A lower path, or another reaction altogether, may exist. Any barrier between the gas and the path's start wasn't searched for in DFT. Beside those counts, a second search from 34 new starts, with another learned potential, offered DFT no further path. The lowest product was also sought by a second search, from new starts.", "clusters": "A value “on a cluster” is the slab's in HSE06-D3(BJ), plus the named method's less HSE06-D3(BJ)'s on CH8F6O3Si3, which is cut from each structure around the reacting atoms, with H on its 7 cut bonds. A gas is its own cluster. Those runs are PySCF's, all-electron and scalar-relativistic (X2C), with density fitting and no counterpoise correction. The functionals are in x2c-TZVPPall with added diffuse functions, and the VV10 and rVV10 terms are evaluated on densities that were converged without them. Whatever the cluster leaves out, such as most of a molecule's binding by dispersion, stays the hybrid's. As a test of the cut, the change from r²SCAN+rVV10 to HSE06-D3(BJ) in the barrier differs by 0.03 eV between cluster and slab, or 1% of that value. In six steps of deposition, ωB97M-V's values on a cluster lay a mean 0.07 eV (6%) from its values on the whole slab in our DFT code, mostly binding more, and 0.19 eV (25%) for one adsorption.", "zero_point_terms": "They are harmonic, from the vibrations of 11 atoms at and around the reacting bonds, with all the others held. DFT's are from central differences of 0.03 Å, which soften the turning of an X–H, so that a free H₂'s or HF's reads up to about 200i cm⁻¹. "}, "known_errors": ["Where 17 saddles from the same search were set against experiments, mostly for small molecules on silicon and metals, r²SCAN+rVV10's energy from the gas was off by 0.38 eV on average (70% of their mean size), and too low in 16. Against seven measured activation energies of eliminations from silanes, halodisilanes and germanes in the gas, r²SCAN+rVV10 with zero-point terms was off by 0.18 eV on average (8%), and missed our mark on the changes between like reactions (0.28 eV off, or about 100% of their mean size). On those molecules ωB97M-V (7%) and CCSD(T) (5%) met our marks. The highest step of one atom's removal didn't predict the measured activation energies of eight whole etches of Si and SiO₂, and missed our mark. Three of those, all by halogens or their atoms, had a stage for which no path to a stable product was found, and the other five were off by 0.8 eV on average (about 80%). These checks, and any counts of repeated searches, are from calculations in our DFT code, another code. The quickest 26 of 28 steps that were searched afresh in both codes had the same sort of outcome, though in one a search found only a part of the path. Their r²SCAN+rVV10 barriers and other energies differed by a mean 0.018 eV (under 2%), and by at most 0.05 eV but for two reaction energies (0.13 and 0.28 eV), whose searches probably found different products. The other 2 weren't compared.", "In a random 44 steps with a whole barrier, a harder search from another seed moved that by a mean 0.04 eV (3%), and lowered no highest saddle by over 0.05 eV, but in two it found only a barrier 0.3 or 0.5 eV (5 or 48%) higher. Of eight with a partial or stray path, it lowered one by 1.05 eV (75% of those barriers' mean). Of 11 with no barrier, it gave a saddle in one. ", "Energies are electronic ones, extrapolated to no smearing, with no zero-point, thermal or entropy terms and no spin–orbit coupling. They hold for this slab and coverage, and the slab's size wasn't varied for this case.", "A surface that earlier steps prepared may not be in its lowest form. "], "reacting_bonds": {"mechanism_searched": "The reacting Si atom gains F, and the O atom from which it parts gains CF₃.", "site_and_mechanism": "directly", "bonds_to_form": ["Si81–F115", "O85–C114"], "bonds_to_break": ["F115–C114", "Si81–O85"]}, "outcome": "One saddle was found on the path.", "values": [{"quantity": "barrier", "definition": "The energy of the saddle less that of the adsorbed complex. The path itself starts 0.04 eV above the latter, and no barrier between those two was calculated.", "eV": {"r²SCAN+rVV10": 3.11, "HSE06-D3(BJ)": 3.48, "rev-vdW-DF2": 3.06, "RPBE": 3.54, "ωB97M-V on a cluster": 3.32}, "agreement": "The slab's 3 methods with dispersion span 0.42 eV, or 14% of r²SCAN+rVV10's value.", "zero_point_term_to_add_eV": {"r²SCAN+rVV10": -0.01}}, {"quantity": "saddle's energy from the gas", "definition": "The energy of the saddle less that of the reactants apart. It's negative where the saddle lies below the gas's level.", "eV": {"r²SCAN+rVV10": 2.85, "HSE06-D3(BJ)": 3.32, "rev-vdW-DF2": 2.87, "RPBE": 3.73, "ωB97M-V on a cluster": 3.14}, "agreement": "The slab's 3 methods with dispersion agree on the sign, and span 0.47 eV, or 16% of r²SCAN+rVV10's value. RPBE, without dispersion, has the same sign as r²SCAN+rVV10.", "zero_point_term_to_add_eV": {"r²SCAN+rVV10": 0.0}}, {"quantity": "reverse barrier", "definition": "The energy of the saddle less that of the path's end.", "eV": {"r²SCAN+rVV10": 2.72, "HSE06-D3(BJ)": 2.93, "rev-vdW-DF2": 2.54, "RPBE": 2.48, "ωB97M-V on a cluster": 2.82}, "agreement": "The slab's 3 methods with dispersion span 0.39 eV, or 14% of r²SCAN+rVV10's value.", "zero_point_term_to_add_eV": {"r²SCAN+rVV10": -0.03}}, {"quantity": "largest rise", "definition": "Each method's own largest rise from one state to a later one, between the reactants and the products, among the states that it calculated. In r²SCAN+rVV10 it's from the adsorbed complex to the saddle.", "eV": {"r²SCAN+rVV10": 3.11, "HSE06-D3(BJ)": 3.48, "rev-vdW-DF2": 3.06, "RPBE": 3.73, "ωB97M-V on a cluster": 3.32}, "agreement": "The slab's 3 methods with dispersion span 0.42 eV, or 14% of r²SCAN+rVV10's value.", "zero_point_term_to_add_eV": {"r²SCAN+rVV10": -0.01}}, {"quantity": "adsorption energy", "definition": "The energy of the adsorbed complex less that of the reactants apart. It's negative where the gas binds, before it reacts. Only places near the reacting sites were searched.", "eV": {"r²SCAN+rVV10": -0.26, "HSE06-D3(BJ)": -0.15, "rev-vdW-DF2": -0.18, "RPBE": 0.19, "ωB97M-V on a cluster": -0.18}, "agreement": "The slab's 3 methods with dispersion agree on the sign, and span 0.11 eV, or 42% of r²SCAN+rVV10's value. RPBE, without dispersion, has the opposite sign to r²SCAN+rVV10.", "zero_point_term_to_add_eV": {"r²SCAN+rVV10": 0.01}}, {"quantity": "reaction energy", "definition": "The energy of the path's end less that of the reactants apart. It's negative where the step releases energy. The product is the minimum in which this path ends, and may not be the lowest.", "eV": {"r²SCAN+rVV10": 0.13, "HSE06-D3(BJ)": 0.4, "rev-vdW-DF2": 0.34, "RPBE": 1.26, "ωB97M-V on a cluster": 0.32}, "agreement": "The slab's 3 methods with dispersion agree on the sign, and span 0.27 eV, or 208% of r²SCAN+rVV10's value. RPBE, without dispersion, has the same sign as r²SCAN+rVV10.", "zero_point_term_to_add_eV": {"r²SCAN+rVV10": 0.03}}, {"quantity": "reaction energy to the lowest product found", "definition": "The same equation's energy, to the lowest product of a separate search over sites and conformers, which a learned potential proposed and DFT relaxed. No path to that product was calculated. This case's series take this value. Its route or site: directly. In it Si81 is bonded to F112, F115, F111 and O78; O85 is bonded to C114 and Si61; C114 is bonded to F117, F116, F118 and O85; F115 is bonded to Si81.", "eV": {"r²SCAN+rVV10": -0.04, "HSE06-D3(BJ)": 0.25, "rev-vdW-DF2": 0.12, "RPBE": 0.98}, "agreement": "The slab's 3 methods with dispersion disagree on the sign, and span 0.29 eV. RPBE, without dispersion, has the opposite sign to r²SCAN+rVV10."}], "rate_constants": {"about": "log₁₀ of rates in s⁻¹ over one saddle at one site, by harmonic transition-state theory. Each takes its method's energies, and r²SCAN+rVV10's quantum vibrations of the atoms that the zero-point terms cover, with those under 50 cm⁻¹ raised to that. The spread is that of the methods with dispersion. It isn't the whole error, since tunnelling, other paths, anharmonic motion and the other atoms' entropy are left out. None is given where a barrier is too low for the theory, or from a molecule that the method binds by under 3kT. They haven't been checked against measurements, and aren't rates of growth or etching.", "tables": [{"of": "From the gas over the saddle. It's for a free site and an ideal gas at 1 Torr, and holds while adsorbed molecules mostly desorb again. None is given where they would mostly fill the site.", "rates": [{"celsius": 25, "log10_per_second": {"r²SCAN+rVV10": -47.7, "HSE06-D3(BJ)": -55.6, "rev-vdW-DF2": -48.0, "RPBE": -62.5, "ωB97M-V on a cluster": -52.5}, "spread_in_decades": 7.9}, {"celsius": 250, "log10_per_second": {"r²SCAN+rVV10": -26.7, "HSE06-D3(BJ)": -31.2, "rev-vdW-DF2": -26.8, "RPBE": -35.1, "ωB97M-V on a cluster": -29.4}, "spread_in_decades": 4.5}, {"celsius": 600, "log10_per_second": {"r²SCAN+rVV10": -15.3, "HSE06-D3(BJ)": -18.0, "rev-vdW-DF2": -15.4, "RPBE": -20.3, "ωB97M-V on a cluster": -16.9}, "spread_in_decades": 2.7}]}, {"of": "From the adsorbed complex over the saddle. The molecule can desorb instead, so this doesn't rank gases by how readily they react.", "rates": [{"celsius": 25, "log10_per_second": {"r²SCAN+rVV10": -41.3, "HSE06-D3(BJ)": -47.5, "rev-vdW-DF2": -40.4, "RPBE": null, "ωB97M-V on a cluster": -44.9}, "spread_in_decades": 7.1}, {"celsius": 250, "log10_per_second": {"r²SCAN+rVV10": -18.9, "HSE06-D3(BJ)": -22.4, "rev-vdW-DF2": -18.4, "RPBE": null, "ωB97M-V on a cluster": -21.0}, "spread_in_decades": 4.0}, {"celsius": 600, "log10_per_second": {"r²SCAN+rVV10": -6.9, "HSE06-D3(BJ)": null, "rev-vdW-DF2": null, "RPBE": null, "ωB97M-V on a cluster": null}}]}, {"of": "Backwards from the path's end over the saddle.", "rates": [{"celsius": 25, "log10_per_second": {"r²SCAN+rVV10": -33.2, "HSE06-D3(BJ)": -36.6, "rev-vdW-DF2": -30.1, "RPBE": -29.0, "ωB97M-V on a cluster": -34.9}, "spread_in_decades": 6.5}, {"celsius": 250, "log10_per_second": {"r²SCAN+rVV10": -13.5, "HSE06-D3(BJ)": -15.5, "rev-vdW-DF2": -11.7, "RPBE": -11.2, "ωB97M-V on a cluster": -14.5}, "spread_in_decades": 3.8}, {"celsius": 600, "log10_per_second": {"r²SCAN+rVV10": -3.0, "HSE06-D3(BJ)": -4.2, "rev-vdW-DF2": -2.0, "RPBE": -1.6, "ωB97M-V on a cluster": -3.6}, "spread_in_decades": 2.2}]}]}, "states": {"about": "All of these are r²SCAN+rVV10's, unless a key names another method. An atom's number is its place in the cell, and a bonded neighbour is any atom within about 1.3 times the sum of the covalent radii, which at a saddle can be a mere contact. Energies count from the surface before the step, with any arriving gas far away. An imaginary wavenumber is from DFT's curvature along a direction that the optimiser's model gave, so its size is roughly a lower limit. Stiff vibrations are the harmonic ones above 1300 cm⁻¹, of the atoms around the reacting bonds alone. A slab's gap and edges are those of the whole thin slab at its k-points, surface states and underside included, so they aren't the material's own. Where a molecule has no bound empty level, its LUMO is a state of its box. The dipole is the whole cell's, and is positive where its positive end is on top. Bader's charges are from VASP's smooth valence density, in basins that critic2 found, and in tests lay up to 0.23 e from those of our DFT code (about 6% of Si's, and 10% of H's). ", "in_order": [{"state": "the surface before the step", "is": "a minimum", "lengths_Å": {"Si81–O85": 1.6}, "bonded_neighbours_Å": {"Si81": "F112 1.57, F111 1.58, O85 1.60, O78 1.60", "O85": "Si81 1.60, Si61 1.61"}, "bader_charges_e": {"Si81": 3.28, "O85": -1.62}, "gap_eV": {"r²SCAN+rVV10": 6.62, "HSE06-D3(BJ)": 7.72}, "band_edges_from_the_vacuum_eV": {"r²SCAN+rVV10": {"highest_filled": -8.2, "lowest_empty": -1.59}, "HSE06-D3(BJ)": {"highest_filled": -9.16, "lowest_empty": -1.44}}, "dipole_e_Å": -0.18, "angles_deg": {"Si81–O85–Si61": 159}}, {"state": "the arriving gas", "is": "a molecule of CF₄", "lengths_Å": {"F115–C114": 1.32}, "bonded_neighbours_Å": {"C114": "F117 1.32, F118 1.32, F115 1.32, F116 1.32", "F115": "C114 1.32"}, "bader_charges_e": {"C114": 2.64, "F115": -0.66}, "homo_lumo_gap_eV": {"r²SCAN+rVV10": 10.78, "HSE06-D3(BJ)": 11.86}}, {"state": "the adsorbed complex", "is": "a minimum off the path, the lowest that was found with the gas whole, which may lie at another site", "energy_eV": -0.26, "lengths_Å": {"F115–C114": 1.32, "F117–Si61": 3.29, "F115–Si76": 3.47}, "bonded_neighbours_Å": {"Si61": "O65 1.61, O85 1.61, O72 1.61, O45 1.63", "Si76": "O70 1.61, O65 1.61, O52 1.63, O100 1.63", "C114": "F115 1.32, F116 1.32, F118 1.33, F117 1.33", "F115": "C114 1.32", "F117": "C114 1.33"}, "bader_charges_e": {"Si61": 3.26, "Si76": 3.25, "C114": 2.63, "F115": -0.66, "F117": -0.67, "sum over the atoms from the gas": -0.02}, "gap_eV": {"r²SCAN+rVV10": 6.63, "HSE06-D3(BJ)": 7.75}, "dipole_e_Å": -0.17}, {"state": "the path's start", "is": "a minimum", "energy_eV": -0.21, "lengths_Å": {"Si81–F115": 3.49, "O85–C114": 3.69, "F115–C114": 1.32, "Si81–O85": 1.6}}, {"state": "the saddle", "is": "a saddle", "energy_eV": 2.85, "lengths_Å": {"Si81–F115": 1.71, "O85–C114": 2.47, "F115–C114": 2.27, "Si81–O85": 1.74}, "angles_deg": {"C114–F115–Si81": 103, "O85–Si81–F115": 84, "F115–C114–O85": 58, "Si81–O85–C114": 94}, "stiff_vibrations_per_cm": [1514, 1570], "bonded_neighbours_Å": {"Si81": "F111 1.64, F112 1.68, F115 1.71, O78 1.68, O85 1.74, O57 2.15", "O85": "Si61 1.61, Si81 1.74", "C114": "F117 1.25, F116 1.26, F118 1.26", "F115": "Si81 1.71"}, "bader_charges_e": {"Si81": 3.3, "O85": -1.55, "C114": 2.6, "F115": -0.81, "sum over the atoms from the gas": -0.04}, "gap_eV": {"r²SCAN+rVV10": 2.19, "HSE06-D3(BJ)": 3.43}, "dipole_e_Å": 0.25, "other_bonds_since_the_reactants": "O57–Si81 formed"}, {"state": "the path's end", "is": "a minimum", "energy_eV": 0.13, "lengths_Å": {"Si81–F115": 1.56, "O85–C114": 1.35, "F115–C114": 2.66, "Si81–O85": 3.49}, "bonded_neighbours_Å": {"Si81": "F115 1.56, F112 1.58, F111 1.58, O78 1.60", "O85": "C114 1.35, Si61 1.65", "C114": "F116 1.33, F117 1.34, F118 1.36, O85 1.35", "F115": "Si81 1.56"}, "bader_charges_e": {"Si81": 3.28, "O85": -1.39, "C114": 2.53, "F115": -0.83, "sum over the atoms from the gas": -0.28}, "gap_eV": {"r²SCAN+rVV10": 6.56, "HSE06-D3(BJ)": 7.67}, "dipole_e_Å": -0.24}]}, "structures": {"about": "Positions in Å of the reacting groups and the atoms that hold them, with the vacuum along +z. The minima and saddles are r²SCAN+rVV10's. The slab is periodic in its plane, so two bonded atoms may be printed a cell apart.", "the path's start": "O57 5.20 11.22 11.38; Si61 7.35 14.15 11.86; O78 3.63 13.32 12.47; Si81 4.85 13.11 13.48; O85 6.28 13.49 12.87; F111 4.58 14.06 14.71; F112 4.86 11.66 14.09; C114 8.45 12.39 15.64; F115 7.64 11.60 14.95; F116 8.30 12.15 16.93; F117 9.70 12.15 15.28; F118 8.15 13.65 15.39", "the saddle": "O57 5.45 11.34 11.60; Si61 7.34 14.07 11.85; O78 3.94 13.29 12.34; Si81 4.97 12.46 13.37; O85 6.37 13.41 12.95; F111 4.63 13.29 14.74; F112 3.89 11.20 13.62; C114 7.56 12.94 15.06; F115 6.10 11.46 14.16; F116 6.96 12.56 16.09; F117 8.42 12.20 14.55; F118 7.69 14.19 14.95", "the path's end": "O57 5.13 11.07 11.48; Si61 7.62 14.38 11.75; O78 3.48 12.85 12.56; Si81 3.89 12.03 13.87; O85 6.67 13.98 13.04; F111 3.15 12.70 15.09; F112 3.59 10.48 13.90; C114 7.13 14.09 14.30; F115 5.41 12.05 14.20; F116 6.13 14.37 15.13; F117 7.74 12.97 14.72; F118 8.05 15.08 14.43"}, "run_times": ["search for the lowest product with the learned potential PET-MAD and D3(BJ), 2 runs (113 to 118 atoms): 313 to 474 s each on 16 vCPUs (AMD EPYC, Intel Xeon).", "relaxations with the learned potential PET-MAD and D3(BJ) (113 atoms): 510 s on 8 vCPUs (AMD EPYC).", "search for the step's paths with the learned potential PET-MAD and D3(BJ) (118 atoms): 2,626 s on 16 vCPUs (Intel Xeon).", "starts for a second search with the learned potential PET-MAD and D3(BJ) (118 atoms): 620 s on 8 vCPUs (AMD EPYC).", "searches for saddles and their ends with a learned potential, and not DFT (118 atoms): 183 s on one shared H100.", "first guesses at the step's saddles with the learned potential PET-MAD and D3(BJ) (118 atoms): 550 s on 16 vCPUs (AMD EPYC).", "relaxations with a learned potential, and not DFT (118 atoms): 37 s on one shared H100.", "checks of the proposed structures with the learned potential PET-MAD and D3(BJ) (118 atoms): 38 s on 8 vCPUs (Intel Xeon).", "single points of a molecule or a capped cluster in HSE06-D3(BJ), ωB97M-V, r²SCAN+rVV10, in a triple-zeta basis, in PySCF, 2 runs (5 to 16 atoms): 41 to 125 s each on 8 vCPUs (AMD EPYC).", "single points of a molecule or a capped cluster in HSE06-D3(BJ), ωB97M-V, r²SCAN+rVV10, in a triple-zeta basis, in PySCF, 3 runs (21 atoms): 217 to 355 s each on 16 vCPUs (AMD EPYC)."]}